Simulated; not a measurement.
{"subject": "A step of wet etching: the Si–Si bond of Si(OH)–Si under the dimer of a nine-atom cage cut from Si(100) and capped with H, attacked in water by HO₂⁻, as an oxidant, with 3 further water molecules", "context": "The cluster is a free molecule that stands for one site of silicon, with no lattice to hold it. The etchant is met in the SC-1 clean. Clusters and etchants are crossed systematically, so this needn't be a workable etch, and one step's rate isn't a film's etch rate.", "cluster_smiles": "O[Si:1]12[SiH2][SiH]3[SiH2][SiH]1[SiH2][SiH]([SiH2]3)[SiH2:2]2", "etchant_smiles": "[O-:3][OH:4]", "numbered_atoms": "1 is the centre, 2 leaves it, and 3 or an atom like it attacks, and parts from 4. Protons on N, O, S and halogens are free to move, so the names are of the starting forms.", "total_charge": -1, "method": {"search": "A learned potential (OrbMol-v2), with a correction for the solvent that we fitted to DFT, searched at random for the complexes, intermediates and saddles, with protons passing directly or by way of the other molecules. It kept only paths on which the named etchant breaks the named bond, though a water may bind the centre too, and which leave the cluster's other bonds whole. So an attack by another of the molecules, on another bond or on a capping group may be faster. Most of that search ran on a quicker network that we taught to copy the potential, which then refined the lowest. All structures are closed shells, so no path by way of radicals, or of the solid's own electrons and holes, was searched.", "structures_and_vibrations": "B3LYP-D4 in PySCF, in a C-PCM continuum of water with SMD's radii (but at least 2 Å for metals), then converged the lowest candidates, followed each saddle downhill to both its ends by relaxations in short steps, and gave the vibrations, by differences of its forces. Its basis is def2-SVP on H to F, and def2-TZVP on heavier atoms without the main groups' f functions, with diffuse functions on N, chalcogens and halogens. Every structure, vibration and energy here is from DFT or beyond. ", "energies": "Final energies are single points by PySCF, in the def2-TZVPD basis with density fitting, in SMD's continuum of water at 25 °C, with SMD18's radii for Br and I and at least 2 Å for each metal. Elements past Kr have def2's scalar-relativistic core potentials, and there is no other relativity, no spin–orbit coupling and no counterpoise correction. The second continuum is C-PCM, with 1.2 times the van der Waals radii (1.32 Å for H, and at least 2.4 Å for metals) and no surface tensions. The values in a vacuum are on the same structures. There most ions with two or more negative charges don't bind their last electrons, which only the basis holds in. CCSD(T) is a composite estimate of its basis limit in a vacuum, with ωB97M-V's solvation energy added: Hartree–Fock in quadruple zeta, MP2's correlation extrapolated from triple and quadruple zeta (both by PySCF), and Psi4's DLPNO-CCSD(T) less its local MP2 in triple zeta, with its normal cut-offs, but for a tight one on pairs and looser ones on triples. The bases are jun-cc-pV(n+d)Z for H, B to F and Al to Cl, cc-pwCVnZ for the d block, and aug-cc-pwCVnZ less its highest diffuse shell for the heavier p block, with core potentials from Cu on. The d block's outer cores and the heavier p block's d shells are correlated, and other cores are frozen. On 14 small reactions of ours, the local approximation was 0.014 eV (0.6% of their mean size) from canonical CCSD(T) on average, and at most 0.04 eV (3%), and bound every complex a little too weakly.", "charges_and_bond_orders": "Charges, Wiberg's bond orders (both in intrinsic atomic orbitals) and frontier levels are ωB97M-V's in SMD. Atoms are numbered by their lines in that point's own structure, and angles are in degrees.", "free_energies": "A free energy adds to each method's energy the zero-point and thermal terms of a rigid rotor and harmonic oscillator, with Grimme's free-rotor entropy for soft modes, at 1 mol/L. Each state is the lowest arrangement that was found for it, with no symmetry number or entropy of conformers, so values are for one bond. Changes of conformer and of hydrogen bonds, the moves of protons away from an intermediate's centre or within the reactants' and products' complexes, and a metal's uptake of water are all taken to be fast.", "barriers_and_rates": "The barrier is the largest rise in free energy along the path, from the separate reactants, their complex, or any intermediate that is reached before that rise's top. B3LYP-D4, with estimated thermal terms, judges which minima off the path are so reached. But where such a minimum seemed deep enough to raise the barrier, and its way in lay within about 30 kJ/mol of that top, ωB97M-V at 25 °C settles it for all methods. Every method's barrier is along the path that is lowest by ωB97M-V, which needn't be its own lowest. Rates are Eyring's, with no tunnelling or recrossing. The continuum is that of pure water at 25 °C at every temperature, which is a rough stand-in for a hot or concentrated bath, and its own entropy is counted in the energy. Bringing molecules together costs a gas's entropy here, so a barrier from the separate reactants probably grows too fast with temperature, by roughly 15 kJ/mol in 100 K, and these rates give no reliable activation energy."}, "known_errors": "These calculations missed their check against measurements, in every method. On 31 measured rates of molecules in water, ωB97M-V's barriers are 13 kJ/mol (17%) off on average, which is over a hundredfold in rate. It orders 49 of 53 clearly different pairs of molecules' rates rightly, but its differences are about as far off as the measured ones are large. Against 19 etch rates of Si, Ge and their compounds, each taken as one site's barrier, it's 27 kJ/mol (30%) off, and orders only 16 of 21 clear pairs rightly, so it doesn't predict selectivities. Its 22 activation energies are 30 kJ/mol (51%) too low on average. No molecule tested an oxidation, fluoride's attack on Si, or any bond of Si or Ge but Si–O, and nothing tested HfO₂, ZrO₂, a low-k film or any III–V compound but AlN. For Si–Si and Si–H bonds, ωB97M-V's barriers are 4 kJ/mol (5%) off on average against five etch rates of silicon, in baths with no oxidant. In our oxidations by peroxides, ωB97M-V is on average 14 kJ/mol (about 12% of the barrier) above CCSD(T) at 100 highest saddles whose O–O is over 1.7 Å, by up to 49, but on average level with it at 292 shorter ones. So a barrier with a long O–O is probably too high, and its choice between two mechanisms with unlike O–O lengths is unreliable. The products' complex is the lowest oxidised form that was found, which may lie further steps beyond the last saddle. In our own tests, three new searches in place of the one, with an earlier and less thorough way of following them up, moved 102 barriers by 4 kJ/mol (6%) on average, 13 of them by over 10, and by at most 26. Converging and vibrating the structures again in a triple-zeta basis on every atom moved 21 smaller cases' barriers by 1.2 kJ/mol (1.4%) on average, and by at most 4. The forces leave out the grid's response. Adding it, on a finer grid, moved 34 structures' free energies by 0.3 kJ/mol on average (0.4% of a typical barrier), and by at most 3.", "separate_reactants": {"about": "The zero of every level is the cluster alone at 1 mol/L, and the etchant together with its waters at 1 mol/L, each in the continuum. The etchant's waters are arranged as in a further search, for forms with fewer hydrogen bonds, whose softer vibrations lower the free energy. ", "cluster": {"centre": "Si2", "centre's_charge": 0.56, "centre's_neighbours": [{"atoms": "Si2–Si10", "group": "SiH₂(Si), which leaves", "length_ang": 2.359, "bond_order": 0.94, "charge": 0.19}, {"atoms": "Si2–O1", "group": "OH", "length_ang": 1.675, "bond_order": 0.75, "charge": -0.89, "hydrogen_bonds_accepted": 0, "angle_from_the_leaving_atom": 116}, {"atoms": "Si2–Si3", "group": "SiH₂(Si)", "length_ang": 2.351, "bond_order": 0.97, "charge": 0.21, "angle_from_the_leaving_atom": 105}, {"atoms": "Si2–Si8", "group": "SiH(Si)(Si)", "length_ang": 2.385, "bond_order": 0.92, "charge": -0.01, "angle_from_the_leaving_atom": 104}], "highest_filled_eV": -8.771, "lowest_empty_eV": 0.024}, "etchant_with_its_waters": {"molecules": "HO₂⁻ + 3 H₂O", "highest_filled_eV": -8.871, "imaginary_modes_counted_as_real_per_cm": ["54i"]}}, "mechanism": "oxidation in several steps", "lowest_path_found": [{"point": "the reactants' complex", "molecules": "Si₉H₁₃O⁻ + H₂O₂ + 3 H₂O", "free_energy_at_25_C_kJ_per_mol": {"ωB97M-V": -4.8, "PBE0-D3(BJ)": -8.6, "r²SCAN-D4": -12.0, "LC-ωPBE-D3(BJ)": -1.7, "ωB97M-V in C-PCM": -10.4}, "energy_without_thermal_terms_by_ωB97M-V_kJ_per_mol": -76.3, "centre": "Si2", "centre's_charge": 0.61, "centre's_neighbours": [{"atoms": "Si2–Si10", "group": "SiH₂(Si), which leaves", "length_ang": 2.37, "bond_order": 0.92, "charge": 0.17}, {"atoms": "Si2–O1", "group": "O", "length_ang": 1.622, "bond_order": 0.9, "charge": -0.99, "hydrogen_bonds_accepted": 3, "angle_from_the_leaving_atom": 116}, {"atoms": "Si2–Si3", "group": "SiH₂(Si)", "length_ang": 2.37, "bond_order": 0.92, "charge": 0.16, "angle_from_the_leaving_atom": 102}, {"atoms": "Si2–Si6", "group": "SiH(Si)(Si)", "length_ang": 2.395, "bond_order": 0.9, "charge": -0.02, "angle_from_the_leaving_atom": 103}], "imaginary_modes_counted_as_real_per_cm": ["11i"]}, {"point": "saddle 1", "what": "Between the two ends of its descents, Si2–O11 forms.", "unstable_mode_per_cm": "101i", "that_mode_mostly_changes": ["Si2–O11"], "free_energy_at_25_C_kJ_per_mol": {"ωB97M-V": 24.0, "PBE0-D3(BJ)": 30.5, "r²SCAN-D4": 22.4, "LC-ωPBE-D3(BJ)": 35.2, "ωB97M-V in C-PCM": 19.7}, "energy_without_thermal_terms_by_ωB97M-V_kJ_per_mol": -54.7, "centre": "Si2", "centre's_charge": 0.67, "centre's_neighbours": [{"atoms": "Si2–Si10", "group": "SiH₂(Si), which leaves", "length_ang": 2.355, "bond_order": 0.92, "charge": 0.17}, {"atoms": "Si2–O1", "group": "OH", "length_ang": 1.679, "bond_order": 0.74, "charge": -0.91, "hydrogen_bonds_accepted": 0, "angle_from_the_leaving_atom": 122}, {"atoms": "Si2–Si3", "group": "SiH₂(Si)", "length_ang": 2.401, "bond_order": 0.87, "charge": 0.13, "angle_from_the_leaving_atom": 98}, {"atoms": "Si2–Si6", "group": "SiH(Si)(Si)", "length_ang": 2.383, "bond_order": 0.9, "charge": -0.01, "angle_from_the_leaving_atom": 108}, {"atoms": "Si2–O11", "group": "O(O)", "length_ang": 2.322, "bond_order": 0.18, "charge": -0.54, "hydrogen_bonds_accepted": 2, "angle_from_the_leaving_atom": 81}], "other_imaginary_modes_counted_as_real_per_cm": ["14i"]}, {"point": "intermediate 1", "what": "an adduct", "molecules": "Si₉H₁₅O₃⁻ + 3 H₂O", "free_energy_at_25_C_kJ_per_mol": {"ωB97M-V": 7.0, "PBE0-D3(BJ)": 10.0, "r²SCAN-D4": 1.2, "LC-ωPBE-D3(BJ)": 24.2, "ωB97M-V in C-PCM": 0.0}, "energy_without_thermal_terms_by_ωB97M-V_kJ_per_mol": -72.9, "centre": "Si2", "centre's_charge": 0.81, "centre's_neighbours": [{"atoms": "Si2–Si10", "group": "SiH₂(Si), which leaves", "length_ang": 2.403, "bond_order": 0.85, "charge": 0.14}, {"atoms": "Si2–O1", "group": "OH", "length_ang": 1.703, "bond_order": 0.69, "charge": -0.92, "hydrogen_bonds_accepted": 0, "angle_from_the_leaving_atom": 135}, {"atoms": "Si2–Si3", "group": "SiH₂(Si)", "length_ang": 2.482, "bond_order": 0.76, "charge": 0.06, "angle_from_the_leaving_atom": 90}, {"atoms": "Si2–Si6", "group": "SiH(Si)(Si)", "length_ang": 2.392, "bond_order": 0.87, "charge": -0.04, "angle_from_the_leaving_atom": 106}, {"atoms": "Si2–O11", "group": "O(O)", "length_ang": 1.865, "bond_order": 0.44, "charge": -0.56, "hydrogen_bonds_accepted": 1, "angle_from_the_leaving_atom": 83}], "imaginary_modes_counted_as_real_per_cm": ["10i"]}, {"point": "saddle 2", "what": "Between the two ends of its descents, Si10–O12 forms, Si2–Si10 breaks, O11–O12 breaks and H16 moves from O1 to O11.", "unstable_mode_per_cm": "386i", "that_mode_mostly_changes": ["O11–O12", "Si10–O12"], "free_energy_at_25_C_kJ_per_mol": {"ωB97M-V": 26.1, "PBE0-D3(BJ)": 21.3, "r²SCAN-D4": -8.5, "LC-ωPBE-D3(BJ)": 56.3, "ωB97M-V in C-PCM": 17.0}, "energy_without_thermal_terms_by_ωB97M-V_kJ_per_mol": -51.7, "centre": "Si2", "centre's_charge": 0.84, "centre's_neighbours": [{"atoms": "Si2–Si10", "group": "SiH₂(Si), which leaves", "length_ang": 2.565, "bond_order": 0.62, "charge": 0.09}, {"atoms": "Si2–O1", "group": "OH", "length_ang": 1.744, "bond_order": 0.57, "charge": -0.9, "hydrogen_bonds_accepted": 1, "angle_from_the_leaving_atom": 164}, {"atoms": "Si2–Si3", "group": "SiH₂(Si)", "length_ang": 2.389, "bond_order": 0.88, "charge": 0.13, "angle_from_the_leaving_atom": 90}, {"atoms": "Si2–Si6", "group": "SiH(Si)(Si)", "length_ang": 2.382, "bond_order": 0.89, "charge": -0.03, "angle_from_the_leaving_atom": 96}, {"atoms": "Si2–O12", "group": "O(O)", "length_ang": 1.741, "bond_order": 0.62, "charge": -0.56, "hydrogen_bonds_accepted": 1, "angle_from_the_leaving_atom": 71}], "other_changing_bonds": [{"atoms": "Si10–O12", "length_ang": 2.595, "bond_order": 0.14}, {"atoms": "O11–O12", "length_ang": 1.61, "bond_order": 0.83}]}, {"point": "the products' complex", "molecules": "Si₉H₁₃O₂⁻ + 4 H₂O", "free_energy_at_25_C_kJ_per_mol": {"ωB97M-V": -505.0, "PBE0-D3(BJ)": -482.3, "r²SCAN-D4": -499.4, "LC-ωPBE-D3(BJ)": -491.3, "ωB97M-V in C-PCM": -512.2}, "energy_without_thermal_terms_by_ωB97M-V_kJ_per_mol": -585.0, "centre": "Si2", "centre's_charge": 1.11, "centre's_neighbours": [{"atoms": "Si2–Si10", "group": "SiH₂(O)(Si), which leaves", "length_ang": 3.136, "bond_order": 0, "charge": 0.85}, {"atoms": "Si2–O1", "group": "O", "length_ang": 1.593, "bond_order": 1.0, "charge": -1.05, "hydrogen_bonds_accepted": 2}, {"atoms": "Si2–Si3", "group": "SiH₂(Si)", "length_ang": 2.381, "bond_order": 0.88, "charge": 0.12}, {"atoms": "Si2–Si6", "group": "SiH(Si)(Si)", "length_ang": 2.388, "bond_order": 0.86, "charge": -0.07}, {"atoms": "Si2–O12", "group": "O(Si)", "length_ang": 1.69, "bond_order": 0.64, "charge": -1.0, "hydrogen_bonds_accepted": 1}]}], "barrier": {"at_25_C_kJ_per_mol": {"ωB97M-V": 30.9, "PBE0-D3(BJ)": 39.0, "r²SCAN-D4": 34.3, "LC-ωPBE-D3(BJ)": 58.1, "ωB97M-V in C-PCM": 30.1}, "range_over_the_methods_kJ_per_mol": 28.0, "that_range_as_percent_of_ωB97M-V's_barrier": 91, "by_ωB97M-V_it_runs": "from the reactants' complex to saddle 2", "its_parts_by_ωB97M-V_kJ_per_mol": {"energy_in_a_vacuum": -13.0, "the_continuum": 37.6, "zero_point_energy": -0.5, "thermal_enthalpy": -3.6, "minus_T_times_entropy": 10.4}, "the_same_rise_by_the_structures'_B3LYP-D4_kJ_per_mol": 39.2}, "rates": [{"celsius": 25, "barrier_by_ωB97M-V_kJ_per_mol": 30.9, "log10_of_the_rate_per_second_with_1_mol_per_L_of_etchant": {"ωB97M-V": 7.4, "PBE0-D3(BJ)": 6.0, "r²SCAN-D4": 6.8, "LC-ωPBE-D3(BJ)": 2.6, "ωB97M-V in C-PCM": 7.5}, "log10_of_the_dilute_rate_constant_from_the_separate_reactants_by_ωB97M-V_L_per_mol_s": 8.2}, {"celsius": 80, "barrier_by_ωB97M-V_kJ_per_mol": 38.4, "log10_of_the_rate_per_second_with_1_mol_per_L_of_etchant": {"ωB97M-V": 7.2, "PBE0-D3(BJ)": 6.6, "r²SCAN-D4": 7.7, "LC-ωPBE-D3(BJ)": 2.7, "ωB97M-V in C-PCM": 8.2}}], "net_reaction": {"about": "That bond's reaction with the neutral reagent, between separate molecules in the continuum with no explicit water, each at 1 mol/L but for water, which is pure. The path's own products may differ from these, as by taking up water. Against eight measured equilibria, ωB97M-V's net reactions are 28 kJ/mol (109%) too favourable for the four in which HF replaces a borate's OH, and 6 (47%) off on average for the rest.", "smiles": "OO + O[Si]12[SiH2][SiH]3[SiH2][SiH]([SiH2][SiH]1[SiH2]3)[SiH2]2 >> O + O[Si]12O[SiH2][SiH]3[SiH2][SiH]([SiH2][SiH]1[SiH2]3)[SiH2]2", "free_energy_at_25_C_kJ_per_mol": {"ωB97M-V": -508.2, "PBE0-D3(BJ)": -481.7, "r²SCAN-D4": -497.2, "LC-ωPBE-D3(BJ)": -498.8, "CCSD(T)": -513.6, "ωB97M-V in C-PCM": -510.2}, "energy_without_thermal_terms_by_ωB97M-V_kJ_per_mol": -525.0}, "other_saddles_or_held_points": {"about": "These are the structures' own B3LYP-D4 energies, with no thermal terms, above the reactants' complex. None is on the paths above.", "list": [{"between": ["the reactants' complex", "an intermediate with the bond whole"], "is_a_saddle": true, "energy_kJ_per_mol": 41.4, "changing_bonds_ang": ["Si–O 2.57"]}, {"between": ["the products' complex", "an intermediate with the bond whole"], "is_a_saddle": true, "energy_kJ_per_mol": 54.2, "changing_bonds_ang": ["Si–Si 2.45", "Si–O 2.53", "O–O 1.63"]}]}, "starts_in_the_search": 9196, "series": ["A bond under the dimer of a nine-atom cage cut from Si(100) and capped with H, in which what changes is the centre's groups", "Si–Si bonds of a centre with OH in cages cut from silicon, in which what changes is the site", "Si(OH)–Si under the dimer of a nine-atom cage cut from Si(100) and capped with H with each etchant"], "structures_ang": {"the separate cluster": ["O 1.632 2.404 2.066", "Si 0.720 1.364 1.121", "Si -0.657 0.031 2.483", "Si -0.992 -1.826 1.080", "Si -2.160 -1.159 -0.849", "Si -1.082 0.624 -1.941", "Si 1.153 0.042 -2.372", "Si 1.981 -0.185 -0.182", "Si 1.240 -2.302 0.526", "Si -0.736 2.389 -0.426", "H 2.243 3.008 1.614", "H 0.052 -0.396 3.721", "H -1.915 0.724 2.873", "H -1.702 -2.949 1.753", "H -3.542 -0.747 -0.473", "H -2.273 -2.315 -1.782", "H -1.847 1.025 -3.154", "H 1.828 1.151 -3.103", "H 1.306 -1.205 -3.169", "H 3.453 0.009 -0.069", "H 1.387 -3.340 -0.531", "H 1.971 -2.763 1.740", "H -0.075 3.524 -1.130", "H -1.987 2.892 0.205"], "the reactants' complex": ["O 1.173 1.583 0.662", "Si 0.272 0.536 -0.187", "Si 1.080 -1.691 -0.256", "Si -0.873 -2.936 -0.654", "Si -2.266 -2.020 0.998", "Si -1.978 0.277 0.590", "Si -3.365 0.712 -1.258", "Si -2.016 -0.072 -3.013", "Si -1.725 -2.392 -2.777", "Si -0.016 1.044 -2.484", "O 0.763 1.536 3.219", "O 0.654 0.109 3.425", "O 3.686 0.854 0.953", "O 3.266 -0.553 3.234", "O 1.086 4.164 0.000", "H 0.901 1.597 2.212", "H 2.115 -1.907 -1.308", "H 1.670 -2.124 1.043", "H -0.694 -4.412 -0.542", "H -3.686 -2.460 0.895", "H -1.765 -2.411 2.346", "H -2.312 1.124 1.770", "H -4.690 0.037 -1.172", "H -3.610 2.172 -1.434", "H -2.549 0.240 -4.370", "H -3.030 -3.082 -2.988", "H -0.791 -2.886 -3.829", "H -0.211 2.507 -2.714", "H 1.129 0.611 -3.335", "H 1.607 -0.180 3.414", "H 2.746 1.187 0.814", "H 4.228 1.650 1.061", "H 3.788 -0.162 3.951", "H 3.504 -0.029 2.423", "H 1.111 3.192 0.234", "H 0.796 4.185 -0.924"], "saddle 1": ["O 2.787 1.272 -0.557", "Si 1.590 0.306 0.115", "Si 2.713 -0.347 2.133", "Si 0.964 -1.039 3.546", "Si -0.331 0.909 3.385", "Si -0.423 1.173 1.049", "Si -2.089 -0.356 0.409", "Si -0.874 -2.365 0.396", "Si -0.257 -2.823 2.620", "Si 1.141 -1.856 -0.704", "O 0.477 0.901 -1.834", "O 1.454 1.087 -2.908", "O -0.648 3.289 -2.202", "O -1.290 -0.324 -3.436", "O -2.677 2.102 -3.729", "H 2.603 1.456 -1.502", "H 3.399 0.772 2.853", "H 3.743 -1.416 1.960", "H 1.365 -1.375 4.943", "H -1.686 0.813 3.997", "H 0.383 2.039 4.046", "H -0.743 2.574 0.655", "H -3.214 -0.404 1.386", "H -2.674 -0.060 -0.927", "H -1.623 -3.524 -0.172", "H -1.470 -3.078 3.451", "H 0.564 -4.067 2.657", "H 2.168 -2.856 -0.283", "H 1.027 -1.957 -2.186", "H 1.608 0.181 -3.232", "H -0.228 2.406 -1.983", "H -0.938 3.646 -1.349", "H -0.676 0.076 -2.755", "H -1.814 -0.978 -2.951", "H -2.037 2.626 -3.197", "H -2.293 1.198 -3.693"], "intermediate 1": ["O -0.049 0.634 3.226", "Si 0.017 -0.093 1.687", "Si -1.809 -1.617 2.397", "Si -3.136 -2.084 0.510", "Si -3.409 0.123 -0.232", "Si -1.196 0.904 -0.118", "Si -0.188 0.017 -2.047", "Si 0.186 -2.204 -1.392", "Si -1.897 -3.246 -1.106", "Si 1.201 -1.946 0.720", "O 1.604 0.816 1.321", "O 1.760 2.142 1.937", "O 3.664 0.874 -0.411", "O 1.287 3.912 -0.047", "O 2.954 2.961 -1.991", "H 0.554 1.402 3.260", "H -2.771 -0.997 3.370", "H -1.405 -2.903 3.054", "H -4.432 -2.785 0.756", "H -4.002 0.258 -1.594", "H -4.306 0.860 0.707", "H -1.156 2.399 -0.142", "H 1.110 0.682 -2.355", "H -1.033 0.120 -3.272", "H 1.017 -2.979 -2.361", "H -2.635 -3.303 -2.402", "H -1.687 -4.658 -0.670", "H 2.675 -1.827 0.504", "H 1.012 -3.199 1.511", "H 1.539 2.771 1.195", "H 3.745 0.017 -0.854", "H 2.894 0.773 0.209", "H 1.850 3.608 -0.806", "H 0.374 3.798 -0.351", "H 3.237 2.156 -1.485", "H 2.430 2.615 -2.729"], "saddle 2": ["O 0.987 -0.428 2.056", "Si 0.169 -0.446 0.516", "Si 0.798 1.796 -0.019", "Si -1.230 2.989 0.056", "Si -2.318 1.955 1.860", "Si -2.069 -0.320 1.322", "Si -3.654 -0.727 -0.358", "Si -2.554 0.197 -2.208", "Si -2.425 2.519 -1.907", "Si -0.452 -0.842 -1.941", "O 1.394 -2.919 1.200", "O 0.775 -2.003 0.029", "O 3.651 0.154 2.139", "O 4.099 -2.272 0.869", "O 3.005 -1.968 -1.679", "H 1.117 -1.345 2.367", "H 1.425 1.944 -1.365", "H 1.746 2.422 0.953", "H -1.061 4.462 0.222", "H -3.734 2.393 2.023", "H -1.604 2.286 3.128", "H -2.286 -1.173 2.531", "H -4.987 -0.128 -0.062", "H -3.863 -2.189 -0.573", "H -3.239 -0.102 -3.502", "H -3.791 3.115 -1.845", "H -1.732 3.145 -3.071", "H -0.689 -2.240 -2.427", "H 0.517 -0.261 -2.924", "H 3.015 -2.768 -2.225", "H 2.665 0.046 2.107", "H 3.836 0.960 1.635", "H 4.042 -1.375 1.274", "H 2.360 -2.729 1.085", "H 2.160 -2.014 -1.177", "H 3.929 -2.131 -0.088"], "the products' complex": ["O 1.647 -0.345 1.731", "Si 0.569 0.261 0.727", "Si 0.593 2.632 0.505", "Si -1.671 3.212 0.251", "Si -2.697 1.784 1.812", "Si -1.686 -0.276 1.303", "Si -2.761 -1.042 -0.638", "Si -2.004 0.356 -2.367", "Si -2.451 2.610 -1.881", "Si 0.318 -0.018 -2.386", "O 1.367 -2.901 2.283", "O 0.794 -0.356 -0.830", "O 4.160 -0.450 0.965", "O 4.063 -2.663 -0.736", "O 1.288 -3.187 -0.472", "H 1.457 -1.907 2.135", "H 1.430 3.127 -0.625", "H 1.101 3.268 1.755", "H -1.956 4.655 0.493", "H -4.181 1.762 1.688", "H -2.362 2.221 3.197", "H -1.817 -1.260 2.417", "H -4.246 -1.008 -0.518", "H -2.365 -2.445 -0.951", "H -2.593 0.002 -3.691", "H -3.921 2.850 -1.950", "H -1.812 3.464 -2.922", "H 0.669 -1.203 -3.209", "H 1.083 1.151 -2.895", "H 1.061 -2.257 -0.668", "H 3.206 -0.390 1.285", "H 4.686 -0.611 1.762", "H 4.136 -1.888 -0.131", "H 0.515 -3.014 2.729", "H 1.264 -3.222 0.514", "H 3.115 -2.915 -0.682"]}, "run_times": ["search by a learned potential (OrbMol-v2) plus a model of solvation (36 atoms): 1,156 s on 32 vCPUs (AMD EPYC).", "convergence of saddles, with the descents to their ends, by B3LYP-D4 in C-PCM water, in PySCF, 4 runs (36 atoms): 1,625 to 2,269 s each on 16 vCPUs (AMD EPYC).", "relaxation of the lowest candidates by B3LYP-D4 in C-PCM water, in PySCF, 5 runs (24 to 36 atoms): 134 to 1,283 s each on 16 vCPUs (AMD EPYC).", "vibrations by B3LYP-D4 in C-PCM water, in PySCF, 12 runs (24 to 36 atoms): 649 to 1,540 s each on 32 vCPUs (AMD EPYC, Intel Xeon).", "def2-TZVPD single points in PySCF, in four functionals in SMD water, and in ωB97M-V also in C-PCM and a vacuum, 8 runs (25 to 36 atoms): 645 to 1,926 s each on 8 vCPUs (AMD EPYC, Intel Xeon).", "search by a learned potential (OrbMol-v2) plus a model of solvation, 3 runs (12 to 25 atoms): 40 to 329 s each on 16 vCPUs (AMD EPYC).", "relaxation of the lowest candidates by B3LYP-D4 in C-PCM water, in PySCF, 3 runs (3 to 12 atoms): 17 to 139 s each on 4 vCPUs (AMD EPYC).", "vibrations by B3LYP-D4 in C-PCM water, in PySCF, 3 runs (3 to 12 atoms): 7 to 170 s each on 4 vCPUs (AMD EPYC).", "search by a learned potential (OrbMol-v2) plus a model of solvation, 2 runs (3 to 4 atoms): 10 to 60 s each on 4 vCPUs (AMD EPYC).", "def2-TZVPD single points in PySCF, in four functionals in SMD water, and in ωB97M-V also in C-PCM and a vacuum, 4 runs (3 to 24 atoms): 18 to 795 s each on 4 vCPUs (AMD EPYC, Intel Xeon)."]}